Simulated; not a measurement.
{"formula": "Ni31Si12", "space_group": "P321", "property": "pair of antisites", "of": {"defect": "Ni and Si on each other's sites", "charge": 0}, "method": {"name": "r²SCAN supercell, relaxed in a fixed cell", "program": "dft", "known_error": "It wasn't checked against measurement; in our tests larger cells changed it by up to 0.52 eV, and may change it by more where the two atoms aren't neighbours or leave their sites."}, "notes": ["Two nearby atoms of unlike elements, from among Ni and Si, were exchanged in a supercell of 129 atoms that repeats every 11.4 Å, and all atoms were relaxed in the fixed cell.", "An element's sites are numbered in the order in which the structure lists them."], "values": {"energy_to_exchange_two_nearby_atoms_eV": 1.5}, "structure": {"cell": {"a": 6.596, "c": 12.156}, "sites": [["Ni", "1a", 0, 0, 0], ["Ni", "2c", 0, 0, 0.4028], ["Ni", "2d", "1/3", "2/3", 0.0669], ["Ni", "2d", "1/3", "2/3", 0.573], ["Ni", "6g", 0.0335, 0.3577, 0.1949], ["Ni", "6g", 0.0364, 0.7022, 0.6979], ["Ni", "6g", 0.0604, 0.6921, 0.9036], ["Ni", "6g", 0.0792, 0.4127, 0.4047], ["Si", "2c", 0, 0, 0.207], ["Si", "2d", "1/3", "2/3", 0.2734], ["Si", "2d", "1/3", "2/3", 0.7748], ["Si", "3e", 0.3509, 0, 0], ["Si", "3f", 0.682, 0, 0.5]], "relaxed_in": "r²SCAN", "starting_structure": "a measured one from the Crystallography Open Database"}, "ground_state": {"method": "r²SCAN", "program": "dft", "energy_above_hull_meV_per_atom": 2, "magnetic_order": "none"}, "notes_on_the_results": {"notes": ["The cheapest pair that stays exchanged is Ni2–Si5 (2.41 Å), whose exchange takes 1.50 eV.", "The mean distance to the atoms that were nearest to each site goes from 2.43 to 2.42 Å with Si on Ni2's site (8 Ni and 3 Si, which end at 2.28 to 2.65 Å) and from 2.38 to 2.40 Å with Ni on Si5's site (1 Si and 9 Ni, which end at 2.29 to 2.47 Å). The only distance that shortens by 0.4 Å or more, to under 3.6 Å, is Ni–Ni, from 3.43 to 3.00 Å.", "A learned potential (PET-OMat) gave DFT its first guesses, and found no other low minimum by pushing the atoms around this pair, leaving aside any in which it goes back. Also relaxed: Ni6–Si1 (2.39 Å), 0.04 eV higher; Ni5–Si1 (2.26 Å), 0.31 eV higher; Ni2–Si1 (4.74 Å), 0.33 eV higher; Ni8–Si5 (2.28 Å), 0.35 eV higher; Ni4–Si5 (2.42 Å), 0.35 eV higher; Ni2–Si4 (5.42 Å), 0.38 eV higher; Ni7–Si1 (2.63 Å), 0.43 eV higher; Ni2–Si3 (4.38 Å), 0.45 eV higher; Ni4–Si1 (4.65 Å), 0.52 eV higher; Ni5–Si2 (2.22 Å), 0.58 eV higher; Ni7–Si4 (2.30 Å), 0.58 eV higher; Ni2–Si2 (4.12 Å), 0.59 eV higher; and 11 more. Part of that comparison is only on the relaxation's coarser k-points. Ni2–Si1 (2.38 Å) and Ni6–Si3 (2.29 Å) don't count, since on relaxing one of the two atoms goes back to its own site. But the exchange of Ni2–Si1 (2.38 Å) then leaves another defect, with an atom of Ni 1.4 Å from the nearest Ni site. That takes only about 0.6 eV, on the relaxation's k-points and with no further check, so the crystal may disorder more easily than its swap suggests. Further pairs were relaxed only with that potential, which puts Ni6–Si4 (4.19 Å), Ni5–Si3 (2.37 Å), Ni3–Si2 (2.51 Å) and 19 more higher, though it can misrank them."]}, "run_times": {"this_property": ["Choice of a supercell, 2 runs: 2 s each on 16 vCPUs (AMD EPYC).", "The learned potential PET-OMat, relaxations of a supercell with an antisite pair, 2 runs (129 atoms): 62 s (2 defect positions) and 3.6 min (46 defect positions) on 16 vCPUs.", "r²SCAN relaxation in a fixed cell, 29 runs (129 atoms, 3×3×3 k-mesh): from 4.6 min (4 steps) to 14 min (10 steps) on 16 vCPUs (AMD EPYC), summing to 4.6 h.", "r²SCAN relaxation in a fixed cell, 4 runs (129 atoms, 3×3×3 k-mesh, spin-polarised): from 8.3 min (3 steps) to 11 min (4 steps) on 32 vCPUs (AMD EPYC), summing to 37 min.", "r²SCAN single point, 45 runs: from 26 s (43 atoms, 81 k-points) to 23 min (129 atoms, 3×3×3 k-mesh, spin-polarised) on 16 vCPUs, summing to 11 h.", "r²SCAN single point, 4 runs (129 atoms, 5×5×5 k-mesh): from 13 min (spin-polarised) to 17 min on 32 vCPUs (AMD EPYC), summing to 58 min.", "Together these used 309 vCPU-hours.", "Its runs, timed or not, include those on the perfect crystal."]}}